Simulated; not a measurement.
{"material": "amorphous In₀.₆Al₀.₄O₁.₅ on GaN", "family": "amorphous insulators on GaN and silicon carbide", "design": {"channel": "GaN", "host": "In", "guest": "Al", "share": 0.4, "nitrogen": 0}, "what": "one periodic stack of amorphous In₀.₆Al₀.₄O₁.₅ and GaN(0001), with two interfaces", "formula": "Al20Ga120In30H18N120O84", "method": "Quenched from the melt with the learned potential PET-MAD, and partly relaxed in r²SCAN with the channel's inner planes held. The barriers use this stack's line-up, HSE06 edges for the channel, and dielectric-dependent PBE0 edges for the vibrating glass. The channel is two mirrored halves, whose backs are capped with hydrogen and face each other across a gap.", "check_against_measurements": {"summary": "Barriers for holes were compared with 18 photoemission values from three groups, mostly of simple oxides on GaN. A change of insulator within one group's values was 0.63 eV off, against 1.03 eV for predicting no change, but among the metal oxides alone it was hardly better than predicting no change. Barriers for electrons failed the same check (1.6 eV off, no better than no change), and oxynitrides, the interface's own dipole and the other properties are unchecked.", "properties": {"barrier for holes": {"bar": "missed, with an error in a change of 0.63 eV, where 0.5 was allowed and predicting no change gives 1.03", "least_change_taken_as_resolved": "0.65 eV"}}, "failed": {"barrier for electrons": "an error in a change of 1.63 eV, against a bar of 0.50 and 1.60 for predicting no change"}}, "known_limit": "Against 12 measured cases on GaN and SiC, ten of this method's conduction edges were within about 0.8 eV, as often high as low. MgO's was about 3 eV too low, and that of an oxide of Al and Ti 1.5 eV too high. So a change in the barrier for electrons between insulators was no better than predicting none.", "caveats": ["By our own rule, a cell is partly crystallised if its cations' strongest Bragg peak is over half a perfect crystal's. Glassy ones have 0.15 to 0.4 of it, and some lie between.", "The hybrid's gaps of these glasses can miss those of real films by about 2 eV either way. Silica's is 9.9 eV against a measured 8.9 (Afanas'ev and Stesmans, 2000), and MgO's barriers on GaN are 2.3 eV for holes and 0.1 for electrons, against a measured 1.2 and 2.8 (Supardan and colleagues, 2019)."], "quench_ps": 13.8, "partly_crystallised": false, "strongest_bragg_peak_of_the_cations": 0.265, "barriers_ev": {"electrons": -0.764, "holes": 1.506}, "r2scan_gap_at_one_k_point_ev": 1.919, "largest_force_left_ev_angstrom": 0.067, "structure_from_learned_potential": {"lattice_angstrom": [[9.567, 5.524, 0.0], [-9.567, 5.524, 0.0], [0.0, 0.0, 46.635]], "sites_fractional": [["Ga", 0.0051, 0.5018, 0.6028], ["Ga", 0.1681, 0.8374, 0.5997], ["Ga", 0.0028, 0.0046, 0.6023], ["Ga", 0.1677, 0.3356, 0.6028], ["Ga", 0.3342, 0.6688, 0.6006], ["Ga", 0.3355, 0.1704, 0.6025], ["Ga", 0.5057, 0.5052, 0.6024], ["Ga", 0.6701, 0.8325, 0.6019], ["Ga", 0.5001, 0.9983, 0.6019], ["Ga", 0.668, 0.3339, 0.6002], ["Ga", 0.8363, 0.6703, 0.6014], ["Ga", 0.839, 0.1752, 0.603], ["N", 0.1672, 0.6689, 0.5874], ["N", 0.3371, 0.005, 0.5875], ["N", 0.169, 0.17, 0.5886], ["N", 0.3351, 0.5006, 0.5885], ["N", 0.5037, 0.8342, 0.5881], ["N", 0.5015, 0.3367, 0.588], ["N", 0.6709, 0.6685, 0.5871], ["N", 0.8356, 0.0048, 0.5889], ["N", 0.6681, 0.1654, 0.5882], ["N", 0.8375, 0.5029, 0.5884], ["N", 0.0005, 0.8379, 0.5877], ["N", 0.0043, 0.3371, 0.5877], ["Ga", 0.1662, 0.6662, 0.5459], ["Ga", 0.3343, 0.0013, 0.546], ["Ga", 0.1671, 0.1672, 0.5465], ["Ga", 0.3335, 0.4995, 0.5465], ["Ga", 0.5009, 0.8336, 0.5461], ["Ga", 0.4998, 0.3339, 0.5462], ["Ga", 0.667, 0.6667, 0.5459], ["Ga", 0.8337, 0.0009, 0.5468], ["Ga", 0.6672, 0.166, 0.5463], ["Ga", 0.8345, 0.5007, 0.5464], ["Ga", 0.9996, 0.834, 0.5459], ["Ga", 0.0006, 0.3338, 0.5463], ["N", 0.0, 0.5, 0.5322], ["N", 0.1667, 0.8333, 0.5322], ["N", 0.0, 0.0, 0.5322], ["N", 0.1667, 0.3333, 0.5322], ["N", 0.3333, 0.6667, 0.5322], ["N", 0.3333, 0.1667, 0.5322], ["N", 0.5, 0.5, 0.5322], ["N", 0.6667, 0.8333, 0.5322], ["N", 0.5, 0.0, 0.5322], ["N", 0.6667, 0.3333, 0.5322], ["N", 0.8333, 0.6667, 0.5322], ["N", 0.8333, 0.1667, 0.5322], ["Ga", 0.0, 0.5, 0.4903], ["Ga", 0.1667, 0.8333, 0.4903], ["Ga", 0.0, 0.0, 0.4903], ["Ga", 0.1667, 0.3333, 0.4903], ["Ga", 0.3333, 0.6667, 0.4903], ["Ga", 0.3333, 0.1667, 0.4903], ["Ga", 0.5, 0.5, 0.4903], ["Ga", 0.6667, 0.8333, 0.4903], ["Ga", 0.5, 0.0, 0.4903], ["Ga", 0.6667, 0.3333, 0.4903], ["Ga", 0.8333, 0.6667, 0.4903], ["Ga", 0.8333, 0.1667, 0.4903], ["N", 0.1667, 0.6667, 0.4765], ["N", 0.3333, 1.0, 0.4765], ["N", 0.1667, 0.1667, 0.4765], ["N", 0.3333, 0.5, 0.4765], ["N", 0.5, 0.8333, 0.4765], ["N", 0.5, 0.3333, 0.4765], ["N", 0.6667, 0.6667, 0.4765], ["N", 0.8333, 1.0, 0.4765], ["N", 0.6667, 0.1667, 0.4765], ["N", 0.8333, 0.5, 0.4765], ["N", 0.0, 0.8333, 0.4765], ["N", 1.0, 0.3333, 0.4765], ["Ga", 0.1667, 0.6667, 0.4346], ["Ga", 0.3333, 1.0, 0.4346], ["Ga", 0.1667, 0.1667, 0.4346], ["Ga", 0.3333, 0.5, 0.4346], ["Ga", 0.5, 0.8333, 0.4346], ["Ga", 0.5, 0.3333, 0.4346], ["Ga", 0.6667, 0.6667, 0.4346], ["Ga", 0.8333, 1.0, 0.4346], ["Ga", 0.6667, 0.1667, 0.4346], ["Ga", 0.8333, 0.5, 0.4346], ["Ga", 0.0, 0.8333, 0.4346], ["Ga", 1.0, 0.3333, 0.4346], ["N", 0.0, 0.5, 0.4208], ["N", 0.1667, 0.8333, 0.4208], ["N", 0.0, 0.0, 0.4208], ["N", 0.1667, 0.3333, 0.4208], ["N", 0.3333, 0.6667, 0.4208], ["N", 0.3333, 0.1667, 0.4208], ["N", 0.5, 0.5, 0.4208], ["N", 0.6667, 0.8333, 0.4208], ["N", 0.5, 0.0, 0.4208], ["N", 0.6667, 0.3333, 0.4208], ["N", 0.8333, 0.6667, 0.4208], ["N", 0.8333, 0.1667, 0.4208], ["Ga", 0.0, 0.5, 0.3789], ["Ga", 0.1667, 0.8333, 0.3789], ["Ga", 0.0, 0.0, 0.3789], ["Ga", 0.1667, 0.3333, 0.3789], ["Ga", 0.3333, 0.6667, 0.3789], ["Ga", 0.3333, 0.1667, 0.3789], ["Ga", 0.5, 0.5, 0.3789], ["Ga", 0.6667, 0.8333, 0.3789], ["Ga", 0.5, 0.0, 0.3789], ["Ga", 0.6667, 0.3333, 0.3789], ["Ga", 0.8333, 0.6667, 0.3789], ["Ga", 0.8333, 0.1667, 0.3789], ["N", 0.1667, 0.6667, 0.3651], ["N", 0.3333, 1.0, 0.3651], ["N", 0.1667, 0.1667, 0.3651], ["N", 0.3333, 0.5, 0.3651], ["N", 0.5, 0.8333, 0.3651], ["N", 0.5, 0.3333, 0.3651], ["N", 0.6667, 0.6667, 0.3651], ["N", 0.8333, 1.0, 0.3651], ["N", 0.6667, 0.1667, 0.3651], ["N", 0.8333, 0.5, 0.3651], ["N", 0.0, 0.8333, 0.3651], ["N", 1.0, 0.3333, 0.3651], ["H", 0.3333, 1.0, 0.3433], ["H", 0.1667, 0.1667, 0.3433], ["H", 0.3333, 0.5, 0.3433], ["H", 0.5, 0.8333, 0.3433], ["H", 0.6667, 0.6667, 0.3433], ["H", 0.6667, 0.1667, 0.3433], ["H", 0.8333, 0.5, 0.3433], ["H", 0.0, 0.8333, 0.3433], ["H", 1.0, 0.3333, 0.3433], ["Ga", 0.9973, 0.4956, 0.9979], ["Ga", 0.1632, 0.8301, 0.9998], ["Ga", 0.002, 0.0036, 0.0005], ["Ga", 0.1657, 0.3343, 0.9986], ["Ga", 0.3304, 0.6649, 0.9975], ["Ga", 0.3308, 0.1696, 0.0021], ["Ga", 0.4978, 0.4993, 0.9998], ["Ga", 0.6681, 0.8327, 0.0018], ["Ga", 0.4965, 0.0021, 0.0007], ["Ga", 0.6634, 0.3328, 0.9998], ["Ga", 0.8323, 0.6674, 0.0009], ["Ga", 0.8386, 0.1712, 0.001], ["N", 0.1637, 0.6635, 0.0127], ["N", 0.3286, 0.9985, 0.0137], ["N", 0.1645, 0.1704, 0.0146], ["N", 0.3308, 0.5002, 0.013], ["N", 0.4973, 0.8327, 0.0127], ["N", 0.5006, 0.3357, 0.0147], ["N", 0.6658, 0.6653, 0.0144], ["N", 0.8347, 0.0019, 0.0143], ["N", 0.6676, 0.1675, 0.0137], ["N", 0.8332, 0.4998, 0.0127], ["N", 0.999, 0.834, 0.0142], ["N", 0.0023, 0.336, 0.0141], ["Ga", 0.1663, 0.6657, 0.0548], ["Ga", 0.3325, 0.9994, 0.0557], ["Ga", 0.1661, 0.1677, 0.0559], ["Ga", 0.3327, 0.5, 0.0549], ["Ga", 0.4988, 0.8326, 0.0551], ["Ga", 0.5008, 0.3344, 0.0559], ["Ga", 0.6665, 0.666, 0.0559], ["Ga", 0.834, 0.0006, 0.0558], ["Ga", 0.667, 0.167, 0.0555], ["Ga", 0.8338, 0.4998, 0.055], ["Ga", 0.0001, 0.8335, 0.0557], ["Ga", 0.0011, 0.3343, 0.0555], ["N", 0.0, 0.5, 0.0694], ["N", 0.1667, 0.8333, 0.0694], ["N", 0.0, 0.0, 0.0694], ["N", 0.1667, 0.3333, 0.0694], ["N", 0.3333, 0.6667, 0.0694], ["N", 0.3333, 0.1667, 0.0694], ["N", 0.5, 0.5, 0.0694], ["N", 0.6667, 0.8333, 0.0694], ["N", 0.5, 0.0, 0.0694], ["N", 0.6667, 0.3333, 0.0694], ["N", 0.8333, 0.6667, 0.0694], ["N", 0.8333, 0.1667, 0.0694], ["Ga", 0.0, 0.5, 0.1114], ["Ga", 0.1667, 0.8333, 0.1114], ["Ga", 0.0, 0.0, 0.1114], ["Ga", 0.1667, 0.3333, 0.1114], ["Ga", 0.3333, 0.6667, 0.1114], ["Ga", 0.3333, 0.1667, 0.1114], ["Ga", 0.5, 0.5, 0.1114], ["Ga", 0.6667, 0.8333, 0.1114], ["Ga", 0.5, 0.0, 0.1114], ["Ga", 0.6667, 0.3333, 0.1114], ["Ga", 0.8333, 0.6667, 0.1114], ["Ga", 0.8333, 0.1667, 0.1114], ["N", 0.1667, 0.6667, 0.1251], ["N", 0.3333, 1.0, 0.1251], ["N", 0.1667, 0.1667, 0.1251], ["N", 0.3333, 0.5, 0.1251], ["N", 0.5, 0.8333, 0.1251], ["N", 0.5, 0.3333, 0.1251], ["N", 0.6667, 0.6667, 0.1251], ["N", 0.8333, 1.0, 0.1251], ["N", 0.6667, 0.1667, 0.1251], ["N", 0.8333, 0.5, 0.1251], ["N", 0.0, 0.8333, 0.1251], ["N", 1.0, 0.3333, 0.1251], ["Ga", 0.1667, 0.6667, 0.1671], ["Ga", 0.3333, 1.0, 0.1671], ["Ga", 0.1667, 0.1667, 0.1671], ["Ga", 0.3333, 0.5, 0.1671], ["Ga", 0.5, 0.8333, 0.1671], ["Ga", 0.5, 0.3333, 0.1671], ["Ga", 0.6667, 0.6667, 0.1671], ["Ga", 0.8333, 1.0, 0.1671], ["Ga", 0.6667, 0.1667, 0.1671], ["Ga", 0.8333, 0.5, 0.1671], ["Ga", 0.0, 0.8333, 0.1671], ["Ga", 1.0, 0.3333, 0.1671], ["N", 0.0, 0.5, 0.1808], ["N", 0.1667, 0.8333, 0.1808], ["N", 0.0, 0.0, 0.1808], ["N", 0.1667, 0.3333, 0.1808], ["N", 0.3333, 0.6667, 0.1808], ["N", 0.3333, 0.1667, 0.1808], ["N", 0.5, 0.5, 0.1808], ["N", 0.6667, 0.8333, 0.1808], ["N", 0.5, 0.0, 0.1808], ["N", 0.6667, 0.3333, 0.1808], ["N", 0.8333, 0.6667, 0.1808], ["N", 0.8333, 0.1667, 0.1808], ["Ga", 0.0, 0.5, 0.2228], ["Ga", 0.1667, 0.8333, 0.2228], ["Ga", 0.0, 0.0, 0.2228], ["Ga", 0.1667, 0.3333, 0.2228], ["Ga", 0.3333, 0.6667, 0.2228], ["Ga", 0.3333, 0.1667, 0.2228], ["Ga", 0.5, 0.5, 0.2228], ["Ga", 0.6667, 0.8333, 0.2228], ["Ga", 0.5, 0.0, 0.2228], ["Ga", 0.6667, 0.3333, 0.2228], ["Ga", 0.8333, 0.6667, 0.2228], ["Ga", 0.8333, 0.1667, 0.2228], ["N", 0.1667, 0.6667, 0.2365], ["N", 0.3333, 1.0, 0.2365], ["N", 0.1667, 0.1667, 0.2365], ["N", 0.3333, 0.5, 0.2365], ["N", 0.5, 0.8333, 0.2365], ["N", 0.5, 0.3333, 0.2365], ["N", 0.6667, 0.6667, 0.2365], ["N", 0.8333, 1.0, 0.2365], ["N", 0.6667, 0.1667, 0.2365], ["N", 0.8333, 0.5, 0.2365], ["N", 0.0, 0.8333, 0.2365], ["N", 1.0, 0.3333, 0.2365], ["H", 0.3333, 1.0, 0.2584], ["H", 0.1667, 0.1667, 0.2584], ["H", 0.3333, 0.5, 0.2584], ["H", 0.5, 0.8333, 0.2584], ["H", 0.6667, 0.6667, 0.2584], ["H", 0.6667, 0.1667, 0.2584], ["H", 0.8333, 0.5, 0.2584], ["H", 0.0, 0.8333, 0.2584], ["H", 1.0, 0.3333, 0.2584], ["O", 0.0127, 0.1711, 0.9124], ["Al", 0.8767, 0.1272, 0.7202], ["O", 0.9722, 0.84, 0.9114], ["O", 0.9373, 0.0245, 0.7381], ["O", 0.5861, 0.2358, 0.758], ["O", 0.9813, 0.4625, 0.958], ["In", 0.474, 0.1267, 0.8359], ["Al", 0.5989, 0.8446, 0.887], ["In", 0.2056, 0.884, 0.7239], ["O", 0.5469, 0.2572, 0.6988], ["Al", 0.2692, 0.5856, 0.7672], ["Al", 0.6819, 0.1716, 0.8924], ["In", 0.5416, 0.8363, 0.7149], ["O", 0.84, 0.6718, 0.6419], ["O", 0.9175, 0.4669, 0.8444], ["In", 0.3613, 0.5954, 0.8331], ["Al", 0.8912, 0.6805, 0.8922], ["In", 0.1445, 0.654, 0.9329], ["O", 0.245, 0.8065, 0.901], ["In", 0.0564, 0.548, 0.7196], ["In", 0.2058, 0.2893, 0.8121], ["In", 0.6511, 0.1057, 0.7732], ["Al", 0.5211, 0.4032, 0.6996], ["O", 0.7282, 0.0071, 0.7], ["O", 0.1275, 0.4463, 0.7458], ["In", 0.8298, 0.0082, 0.6626], ["Al", 0.9991, 0.84, 0.9484], ["O", 0.5231, 0.541, 0.641], ["O", 0.3672, 0.3698, 0.91], ["O", 0.0542, 0.0359, 0.8602], ["O", 0.6907, 0.8468, 0.9625], ["O", 0.0783, 0.0958, 0.7944], ["O", 0.7578, 0.9829, 0.8151], ["O", 0.6442, 0.3288, 0.9605], ["In", 0.154, 0.9344, 0.8824], ["O", 0.1649, 0.007, 0.6931], ["O", 0.1729, 0.4721, 0.6912], ["Al", 0.5436, 0.5802, 0.7497], ["O", 0.3427, 0.1837, 0.6423], ["In", 0.7967, 0.4269, 0.9311], ["O", 0.8261, 0.7889, 0.797], ["O", 0.5325, 0.6832, 0.6875], ["O", 0.9207, 0.1925, 0.8569], ["O", 0.5471, 0.5829, 0.7875], ["Al", 0.5629, 0.4689, 0.8132], ["Al", 0.2357, 0.4038, 0.7236], ["O", 0.4595, 0.0289, 0.7984], ["In", 0.935, 0.9464, 0.8239], ["Al", 0.9389, 0.073, 0.881], ["O", 0.8832, 0.5278, 0.7434], ["In", 0.4042, 0.2381, 0.7598], ["O", 0.6763, 0.5345, 0.6845], ["Al", 0.0116, 0.3457, 0.6653], ["O", 0.4631, 0.7874, 0.8612], ["O", 0.5937, 0.2633, 0.9026], ["In", 0.6661, 0.6746, 0.9378], ["O", 0.1653, 0.3395, 0.6434], ["O", 0.2412, 0.0263, 0.7581], ["O", 0.3063, 0.6548, 0.958], ["O", 0.3902, 0.8929, 0.7025], ["O", 0.2351, 0.4734, 0.7972], ["In", 0.674, 0.0071, 0.9464], ["In", 0.0162, 0.8401, 0.6665], ["O", 0.8165, 0.2095, 0.743], ["O", 0.3433, 0.3664, 0.6937], ["O", 0.5974, 0.3414, 0.8431], ["O", 0.5314, 0.7004, 0.9107], ["O", 0.7611, 0.2389, 0.8089], ["Al", 0.7742, 0.1257, 0.8342], ["O", 0.2177, 0.3916, 0.8512], ["O", 0.4983, 0.5298, 0.9614], ["O", 0.502, 0.0181, 0.9611], ["Al", 0.6712, 0.6786, 0.6648], ["In", 0.1863, 0.1805, 0.9338], ["O", 0.305, 0.9438, 0.8511], ["In", 0.5255, 0.4235, 0.881], ["O", 0.5174, 0.5339, 0.8443], ["Al", 0.1001, 0.0725, 0.7563], ["O", 0.1877, 0.6443, 0.8509], ["In", 0.8219, 0.4877, 0.6619], ["O", 0.8369, 0.8234, 0.6882], ["Al", 0.7623, 0.3856, 0.8242], ["Al", 0.8579, 0.8439, 0.7262], ["O", 0.3218, 0.6679, 0.6397], ["Al", 0.3148, 0.8013, 0.8683], ["In", 0.2846, 0.8425, 0.7906], ["O", 0.1329, 0.4627, 0.9121], ["O", 0.6977, 0.8263, 0.6407], ["In", 0.7354, 0.3346, 0.7269], ["O", 0.1646, 0.8444, 0.6386], ["O", 0.2195, 0.2517, 0.7448], ["O", 0.6436, 0.1207, 0.8567], ["O", 0.9913, 0.8252, 0.7432], ["O", 0.6074, 0.9968, 0.9056], ["O", 0.8687, 0.193, 0.6424], ["O", 0.3963, 0.7291, 0.7963], ["In", 0.0542, 0.4087, 0.8698], ["O", 0.0003, 0.2, 0.6905], ["O", 0.0723, 0.7227, 0.804], ["In", 0.3425, 0.5203, 0.9317], ["O", 0.2246, 0.7222, 0.7529], ["O", 0.3855, 0.5732, 0.7403], ["O", 0.7376, 0.5008, 0.8027], ["O", 0.1523, 0.331, 0.9582], ["O", 0.5348, 0.4308, 0.7368], ["O", 0.956, 0.5822, 0.9083], ["In", 0.5014, 0.1562, 0.6608], ["In", 0.8967, 0.6652, 0.7755], ["O", 0.2776, 0.0848, 0.9108], ["O", 0.7761, 0.9196, 0.879], ["In", 0.352, 0.5291, 0.6641], ["O", 0.0121, 0.0135, 0.6428], ["O", 0.6917, 0.7412, 0.7419], ["O", 0.8869, 0.3881, 0.692], ["O", 0.5894, 0.91, 0.7573], ["O", 0.8548, 0.1763, 0.9612], ["O", 0.7126, 0.574, 0.9022], ["O", 0.0307, 0.0005, 0.9616], ["O", 0.0988, 0.7202, 0.6922], ["O", 0.4047, 0.301, 0.8034], ["O", 0.666, 0.3224, 0.6393], ["In", 0.6429, 0.807, 0.7878], ["Al", 0.0372, 0.6474, 0.8383], ["O", 0.84, 0.6891, 0.9605], ["In", 0.1837, 0.1784, 0.6696], ["O", 0.9802, 0.7423, 0.8594], ["In", 0.2941, 0.8057, 0.6637], ["In", 0.4581, 0.1569, 0.9373], ["O", 0.4806, 0.9822, 0.6417], ["O", 0.9969, 0.4806, 0.6422], ["Al", 0.9939, 0.3052, 0.9356], ["O", 0.1284, 0.803, 0.9605], ["O", 0.3352, 0.1959, 0.964], ["O", 0.8452, 0.2813, 0.9095]]}, "structure_after_r2scan": {"lattice_angstrom": [[9.567, 5.524, 0.0], [-9.567, 5.524, 0.0], [0.0, 0.0, 46.635]], "sites_fractional": [["Ga", 0.0037, 0.4991, 0.603], ["Ga", 0.1668, 0.835, 0.5997], ["Ga", 0.0015, 0.0018, 0.6022], ["Ga", 0.1663, 0.3329, 0.6027], ["Ga", 0.3331, 0.6659, 0.6006], ["Ga", 0.3344, 0.168, 0.6022], ["Ga", 0.5041, 0.5027, 0.6023], ["Ga", 0.6687, 0.8296, 0.602], ["Ga", 0.4988, 0.9954, 0.6016], ["Ga", 0.6667, 0.3315, 0.6002], ["Ga", 0.8347, 0.6673, 0.6015], ["Ga", 0.8377, 0.1724, 0.603], ["N", 0.1662, 0.6665, 0.5876], ["N", 0.3356, 0.0024, 0.5876], ["N", 0.1677, 0.1676, 0.5886], ["N", 0.3339, 0.4982, 0.5885], ["N", 0.5026, 0.8315, 0.5881], ["N", 0.5004, 0.3345, 0.588], ["N", 0.6696, 0.666, 0.5872], ["N", 0.8344, 0.0022, 0.589], ["N", 0.6672, 0.1632, 0.5883], ["N", 0.8365, 0.5005, 0.5886], ["N", 0.9989, 0.8352, 0.5878], ["N", 0.003, 0.3347, 0.5877], ["Ga", 0.166, 0.666, 0.5459], ["Ga", 0.3341, 0.001, 0.5459], ["Ga", 0.1669, 0.167, 0.5464], ["Ga", 0.3333, 0.4992, 0.5464], ["Ga", 0.5007, 0.8333, 0.5461], ["Ga", 0.4997, 0.3337, 0.5462], ["Ga", 0.667, 0.6665, 0.5459], ["Ga", 0.8335, 0.0006, 0.5467], ["Ga", 0.667, 0.1657, 0.5463], ["Ga", 0.8344, 0.5005, 0.5464], ["Ga", 0.9993, 0.8337, 0.5459], ["Ga", 0.0005, 0.3336, 0.5462], ["N", 0.0, 0.5, 0.5322], ["N", 0.1667, 0.8333, 0.5322], ["N", 0.0, 0.0, 0.5322], ["N", 0.1667, 0.3333, 0.5322], ["N", 0.3333, 0.6667, 0.5322], ["N", 0.3333, 0.1667, 0.5322], ["N", 0.5, 0.5, 0.5322], ["N", 0.6667, 0.8333, 0.5322], ["N", 0.5, 0.0, 0.5322], ["N", 0.6667, 0.3333, 0.5322], ["N", 0.8333, 0.6667, 0.5322], ["N", 0.8333, 0.1667, 0.5322], ["Ga", 0.0, 0.5, 0.4903], ["Ga", 0.1667, 0.8333, 0.4903], ["Ga", 0.0, 0.0, 0.4903], ["Ga", 0.1667, 0.3333, 0.4903], ["Ga", 0.3333, 0.6667, 0.4903], ["Ga", 0.3333, 0.1667, 0.4903], ["Ga", 0.5, 0.5, 0.4903], ["Ga", 0.6667, 0.8333, 0.4903], ["Ga", 0.5, 0.0, 0.4903], ["Ga", 0.6667, 0.3333, 0.4903], ["Ga", 0.8333, 0.6667, 0.4903], ["Ga", 0.8333, 0.1667, 0.4903], ["N", 0.1667, 0.6667, 0.4765], ["N", 0.3333, 1.0, 0.4765], ["N", 0.1667, 0.1667, 0.4765], ["N", 0.3333, 0.5, 0.4765], ["N", 0.5, 0.8333, 0.4765], ["N", 0.5, 0.3333, 0.4765], ["N", 0.6667, 0.6667, 0.4765], ["N", 0.8333, 1.0, 0.4765], ["N", 0.6667, 0.1667, 0.4765], ["N", 0.8333, 0.5, 0.4765], ["N", 0.0, 0.8333, 0.4765], ["N", 1.0, 0.3333, 0.4765], ["Ga", 0.1667, 0.6667, 0.4346], ["Ga", 0.3333, 1.0, 0.4346], ["Ga", 0.1667, 0.1667, 0.4346], ["Ga", 0.3333, 0.5, 0.4346], ["Ga", 0.5, 0.8333, 0.4346], ["Ga", 0.5, 0.3333, 0.4346], ["Ga", 0.6667, 0.6667, 0.4346], ["Ga", 0.8333, 1.0, 0.4346], ["Ga", 0.6667, 0.1667, 0.4346], ["Ga", 0.8333, 0.5, 0.4346], ["Ga", 0.0, 0.8333, 0.4346], ["Ga", 1.0, 0.3333, 0.4346], ["N", 0.0, 0.5, 0.4208], ["N", 0.1667, 0.8333, 0.4208], ["N", 0.0, 0.0, 0.4208], ["N", 0.1667, 0.3333, 0.4208], ["N", 0.3333, 0.6667, 0.4208], ["N", 0.3333, 0.1667, 0.4208], ["N", 0.5, 0.5, 0.4208], ["N", 0.6667, 0.8333, 0.4208], ["N", 0.5, 0.0, 0.4208], ["N", 0.6667, 0.3333, 0.4208], ["N", 0.8333, 0.6667, 0.4208], ["N", 0.8333, 0.1667, 0.4208], ["Ga", 0.0, 0.5, 0.3789], ["Ga", 0.1667, 0.8333, 0.3789], ["Ga", 0.0, 0.0, 0.3789], ["Ga", 0.1667, 0.3333, 0.3789], ["Ga", 0.3333, 0.6667, 0.3789], ["Ga", 0.3333, 0.1667, 0.3789], ["Ga", 0.5, 0.5, 0.3789], ["Ga", 0.6667, 0.8333, 0.3789], ["Ga", 0.5, 0.0, 0.3789], ["Ga", 0.6667, 0.3333, 0.3789], ["Ga", 0.8333, 0.6667, 0.3789], ["Ga", 0.8333, 0.1667, 0.3789], ["N", 0.1667, 0.6667, 0.3651], ["N", 0.3333, 1.0, 0.3651], ["N", 0.1667, 0.1667, 0.3651], ["N", 0.3333, 0.5, 0.3651], ["N", 0.5, 0.8333, 0.3651], ["N", 0.5, 0.3333, 0.3651], ["N", 0.6667, 0.6667, 0.3651], ["N", 0.8333, 1.0, 0.3651], ["N", 0.6667, 0.1667, 0.3651], ["N", 0.8333, 0.5, 0.3651], ["N", 0.0, 0.8333, 0.3651], ["N", 1.0, 0.3333, 0.3651], ["H", 0.3333, 1.0, 0.3433], ["H", 0.1667, 0.1667, 0.3433], ["H", 0.3333, 0.5, 0.3433], ["H", 0.5, 0.8333, 0.3433], ["H", 0.6667, 0.6667, 0.3433], ["H", 0.6667, 0.1667, 0.3433], ["H", 0.8333, 0.5, 0.3433], ["H", 0.0, 0.8333, 0.3433], ["H", 1.0, 0.3333, 0.3433], ["Ga", 0.9965, 0.4943, 0.9978], ["Ga", 0.1627, 0.8289, 0.9996], ["Ga", 0.0016, 0.0023, 0.0003], ["Ga", 0.1645, 0.3327, 0.9986], ["Ga", 0.3295, 0.6638, 0.9974], ["Ga", 0.3302, 0.1687, 0.002], ["Ga", 0.4967, 0.4983, 0.9997], ["Ga", 0.6676, 0.8314, 0.0017], ["Ga", 0.4964, 0.0013, 0.0004], ["Ga", 0.6629, 0.3323, 0.9997], ["Ga", 0.8316, 0.6661, 0.001], ["Ga", 0.8373, 0.1703, 0.0006], ["N", 0.1631, 0.6625, 0.0126], ["N", 0.3285, 0.9976, 0.0134], ["N", 0.1639, 0.1692, 0.0144], ["N", 0.33, 0.4991, 0.0129], ["N", 0.497, 0.8319, 0.0125], ["N", 0.4999, 0.3348, 0.0145], ["N", 0.6651, 0.6642, 0.0143], ["N", 0.8343, 0.0014, 0.014], ["N", 0.6669, 0.1669, 0.0135], ["N", 0.8329, 0.4988, 0.0126], ["N", 0.9986, 0.833, 0.0141], ["N", 0.0014, 0.3348, 0.0138], ["Ga", 0.1661, 0.6656, 0.0548], ["Ga", 0.3324, 0.9993, 0.0556], ["Ga", 0.166, 0.1676, 0.0558], ["Ga", 0.3325, 0.4998, 0.0549], ["Ga", 0.4987, 0.8326, 0.0551], ["Ga", 0.5006, 0.3342, 0.0559], ["Ga", 0.6664, 0.6658, 0.0559], ["Ga", 0.8341, 0.0007, 0.0557], ["Ga", 0.667, 0.1669, 0.0555], ["Ga", 0.8337, 0.4997, 0.0551], ["Ga", 0.0001, 0.8335, 0.0557], ["Ga", 0.0009, 0.334, 0.0555], ["N", 0.0, 0.5, 0.0694], ["N", 0.1667, 0.8333, 0.0694], ["N", 0.0, 0.0, 0.0694], ["N", 0.1667, 0.3333, 0.0694], ["N", 0.3333, 0.6667, 0.0694], ["N", 0.3333, 0.1667, 0.0694], ["N", 0.5, 0.5, 0.0694], ["N", 0.6667, 0.8333, 0.0694], ["N", 0.5, 0.0, 0.0694], ["N", 0.6667, 0.3333, 0.0694], ["N", 0.8333, 0.6667, 0.0694], ["N", 0.8333, 0.1667, 0.0694], ["Ga", 0.0, 0.5, 0.1114], ["Ga", 0.1667, 0.8333, 0.1114], ["Ga", 0.0, 0.0, 0.1114], ["Ga", 0.1667, 0.3333, 0.1114], ["Ga", 0.3333, 0.6667, 0.1114], ["Ga", 0.3333, 0.1667, 0.1114], ["Ga", 0.5, 0.5, 0.1114], ["Ga", 0.6667, 0.8333, 0.1114], ["Ga", 0.5, 0.0, 0.1114], ["Ga", 0.6667, 0.3333, 0.1114], ["Ga", 0.8333, 0.6667, 0.1114], ["Ga", 0.8333, 0.1667, 0.1114], ["N", 0.1667, 0.6667, 0.1251], ["N", 0.3333, 1.0, 0.1251], ["N", 0.1667, 0.1667, 0.1251], ["N", 0.3333, 0.5, 0.1251], ["N", 0.5, 0.8333, 0.1251], ["N", 0.5, 0.3333, 0.1251], ["N", 0.6667, 0.6667, 0.1251], ["N", 0.8333, 1.0, 0.1251], ["N", 0.6667, 0.1667, 0.1251], ["N", 0.8333, 0.5, 0.1251], ["N", 0.0, 0.8333, 0.1251], ["N", 1.0, 0.3333, 0.1251], ["Ga", 0.1667, 0.6667, 0.1671], ["Ga", 0.3333, 1.0, 0.1671], ["Ga", 0.1667, 0.1667, 0.1671], ["Ga", 0.3333, 0.5, 0.1671], ["Ga", 0.5, 0.8333, 0.1671], ["Ga", 0.5, 0.3333, 0.1671], ["Ga", 0.6667, 0.6667, 0.1671], ["Ga", 0.8333, 1.0, 0.1671], ["Ga", 0.6667, 0.1667, 0.1671], ["Ga", 0.8333, 0.5, 0.1671], ["Ga", 0.0, 0.8333, 0.1671], ["Ga", 1.0, 0.3333, 0.1671], ["N", 0.0, 0.5, 0.1808], ["N", 0.1667, 0.8333, 0.1808], ["N", 0.0, 0.0, 0.1808], ["N", 0.1667, 0.3333, 0.1808], ["N", 0.3333, 0.6667, 0.1808], ["N", 0.3333, 0.1667, 0.1808], ["N", 0.5, 0.5, 0.1808], ["N", 0.6667, 0.8333, 0.1808], ["N", 0.5, 0.0, 0.1808], ["N", 0.6667, 0.3333, 0.1808], ["N", 0.8333, 0.6667, 0.1808], ["N", 0.8333, 0.1667, 0.1808], ["Ga", 0.0, 0.5, 0.2228], ["Ga", 0.1667, 0.8333, 0.2228], ["Ga", 0.0, 0.0, 0.2228], ["Ga", 0.1667, 0.3333, 0.2228], ["Ga", 0.3333, 0.6667, 0.2228], ["Ga", 0.3333, 0.1667, 0.2228], ["Ga", 0.5, 0.5, 0.2228], ["Ga", 0.6667, 0.8333, 0.2228], ["Ga", 0.5, 0.0, 0.2228], ["Ga", 0.6667, 0.3333, 0.2228], ["Ga", 0.8333, 0.6667, 0.2228], ["Ga", 0.8333, 0.1667, 0.2228], ["N", 0.1667, 0.6667, 0.2365], ["N", 0.3333, 1.0, 0.2365], ["N", 0.1667, 0.1667, 0.2365], ["N", 0.3333, 0.5, 0.2365], ["N", 0.5, 0.8333, 0.2365], ["N", 0.5, 0.3333, 0.2365], ["N", 0.6667, 0.6667, 0.2365], ["N", 0.8333, 1.0, 0.2365], ["N", 0.6667, 0.1667, 0.2365], ["N", 0.8333, 0.5, 0.2365], ["N", 0.0, 0.8333, 0.2365], ["N", 1.0, 0.3333, 0.2365], ["H", 0.3333, 1.0, 0.2584], ["H", 0.1667, 0.1667, 0.2584], ["H", 0.3333, 0.5, 0.2584], ["H", 0.5, 0.8333, 0.2584], ["H", 0.6667, 0.6667, 0.2584], ["H", 0.6667, 0.1667, 0.2584], ["H", 0.8333, 0.5, 0.2584], ["H", 0.0, 0.8333, 0.2584], ["H", 1.0, 0.3333, 0.2584], ["O", 0.0069, 0.1641, 0.912], ["Al", 0.8721, 0.123, 0.7202], ["O", 0.9704, 0.8357, 0.9111], ["O", 0.9262, 0.0174, 0.7385], ["O", 0.5785, 0.2241, 0.7584], ["O", 0.9803, 0.4602, 0.9577], ["In", 0.4647, 0.1247, 0.8338], ["Al", 0.5995, 0.8371, 0.8855], ["In", 0.2041, 0.8767, 0.7233], ["O", 0.5422, 0.2483, 0.6988], ["Al", 0.2593, 0.5663, 0.7672], ["Al", 0.6813, 0.1674, 0.8914], ["In", 0.5379, 0.8314, 0.7144], ["O", 0.8347, 0.6656, 0.6422], ["O", 0.9139, 0.463, 0.8445], ["In", 0.3488, 0.5812, 0.8328], ["Al", 0.8899, 0.6763, 0.8917], ["In", 0.1444, 0.6515, 0.9324], ["O", 0.2444, 0.8022, 0.9001], ["In", 0.052, 0.5389, 0.7201], ["In", 0.1931, 0.2687, 0.8136], ["In", 0.6485, 0.0963, 0.7734], ["Al", 0.515, 0.393, 0.6996], ["O", 0.7242, 0.0021, 0.6998], ["O", 0.1162, 0.4273, 0.7458], ["In", 0.8268, 0.0029, 0.6625], ["Al", 0.9973, 0.8364, 0.9481], ["O", 0.5188, 0.5355, 0.6411], ["O", 0.3634, 0.3651, 0.9096], ["O", 0.0532, 0.0342, 0.8595], ["O", 0.6887, 0.8415, 0.9622], ["O", 0.0696, 0.0752, 0.7949], ["O", 0.7472, 0.977, 0.8135], ["O", 0.6439, 0.3273, 0.9603], ["In", 0.1528, 0.9313, 0.8818], ["O", 0.1603, 0.9993, 0.6933], ["O", 0.1676, 0.4643, 0.6913], ["Al", 0.5353, 0.5666, 0.7498], ["O", 0.3392, 0.1769, 0.6422], ["In", 0.7954, 0.4231, 0.9306], ["O", 0.8114, 0.7761, 0.7981], ["O", 0.5273, 0.6764, 0.6877], ["O", 0.9094, 0.1826, 0.8566], ["O", 0.5371, 0.5678, 0.7875], ["Al", 0.5557, 0.4575, 0.8136], ["Al", 0.2258, 0.3852, 0.7239], ["O", 0.4591, 0.013, 0.7989], ["In", 0.9191, 0.9333, 0.8252], ["Al", 0.9351, 0.0672, 0.8803], ["O", 0.8779, 0.5274, 0.743], ["In", 0.3953, 0.2245, 0.76], ["O", 0.6697, 0.5262, 0.6846], ["Al", 0.0088, 0.3407, 0.6653], ["O", 0.4606, 0.7804, 0.8605], ["O", 0.5946, 0.2584, 0.9029], ["In", 0.6653, 0.6693, 0.9378], ["O", 0.1621, 0.3335, 0.6434], ["O", 0.2407, 0.0075, 0.7593], ["O", 0.3051, 0.6509, 0.9578], ["O", 0.3866, 0.8877, 0.702], ["O", 0.2285, 0.4527, 0.7969], ["In", 0.6727, 0.0016, 0.946], ["In", 0.0109, 0.8328, 0.6668], ["O", 0.8094, 0.2034, 0.7429], ["O", 0.3372, 0.3562, 0.6938], ["O", 0.5943, 0.338, 0.8435], ["O", 0.5332, 0.6959, 0.91], ["O", 0.7568, 0.2346, 0.8088], ["Al", 0.7633, 0.1171, 0.8336], ["O", 0.2041, 0.3799, 0.8516], ["O", 0.4967, 0.5242, 0.961], ["O", 0.5028, 0.0158, 0.9605], ["Al", 0.6665, 0.6716, 0.6648], ["In", 0.1833, 0.1755, 0.9333], ["O", 0.3019, 0.9412, 0.8507], ["In", 0.5228, 0.4193, 0.881], ["O", 0.5076, 0.5238, 0.8442], ["Al", 0.0863, 0.0447, 0.7567], ["O", 0.1863, 0.641, 0.85], ["In", 0.8184, 0.482, 0.6623], ["O", 0.8319, 0.8159, 0.6888], ["Al", 0.7582, 0.38, 0.8244], ["Al", 0.8485, 0.8383, 0.7267], ["O", 0.3189, 0.661, 0.6398], ["Al", 0.3145, 0.7988, 0.8672], ["In", 0.2797, 0.834, 0.7886], ["O", 0.1319, 0.4588, 0.9122], ["O", 0.6944, 0.8205, 0.6409], ["In", 0.7289, 0.3306, 0.7277], ["O", 0.1589, 0.8364, 0.6387], ["O", 0.2104, 0.2283, 0.7445], ["O", 0.6337, 0.115, 0.856], ["O", 0.9885, 0.8332, 0.7452], ["O", 0.6196, 0.9936, 0.9043], ["O", 0.8664, 0.1883, 0.6424], ["O", 0.3842, 0.7117, 0.7953], ["In", 0.0425, 0.3989, 0.8707], ["O", 0.9972, 0.1945, 0.6907], ["O", 0.0673, 0.7152, 0.8032], ["In", 0.3404, 0.5153, 0.9317], ["O", 0.2162, 0.7049, 0.7519], ["O", 0.3746, 0.5524, 0.7405], ["O", 0.7306, 0.4918, 0.8025], ["O", 0.1497, 0.326, 0.958], ["O", 0.5287, 0.4182, 0.7369], ["O", 0.9556, 0.5788, 0.9077], ["In", 0.499, 0.1505, 0.6605], ["In", 0.8884, 0.6598, 0.776], ["O", 0.2766, 0.0813, 0.9103], ["O", 0.7758, 0.9077, 0.8752], ["In", 0.3471, 0.5213, 0.6645], ["O", 0.009, 0.0073, 0.6429], ["O", 0.6838, 0.7285, 0.7423], ["O", 0.8814, 0.3818, 0.6926], ["O", 0.5796, 0.8992, 0.7568], ["O", 0.8514, 0.1752, 0.9606], ["O", 0.7114, 0.5688, 0.9018], ["O", 0.0278, 0.9967, 0.9612], ["O", 0.0926, 0.713, 0.6926], ["O", 0.398, 0.2817, 0.8048], ["O", 0.6626, 0.3182, 0.6394], ["In", 0.6285, 0.7935, 0.7878], ["Al", 0.0351, 0.6429, 0.8378], ["O", 0.8392, 0.6854, 0.9604], ["In", 0.18, 0.1707, 0.6693], ["O", 0.9779, 0.7385, 0.8588], ["In", 0.29, 0.7989, 0.6634], ["In", 0.4573, 0.1549, 0.9373], ["O", 0.4758, 0.9758, 0.6414], ["O", 0.9928, 0.4748, 0.6424], ["Al", 0.993, 0.3027, 0.9356], ["O", 0.1276, 0.8008, 0.9601], ["O", 0.332, 0.1906, 0.9637], ["O", 0.8479, 0.2822, 0.9078]]}, "definitions": "The barrier for holes is the channel's valence edge less the insulator's, and that for electrons is the insulator's conduction edge less the channel's. By our own rule, the glass's valence edge passes over one filled level for every 20 anions, which in oxides usually puts it 0.2 to 0.7 eV under the highest, and with nitrogen can put it further. Its conduction edge passes over up to as many empty levels that are spread over fewer than ten atoms.", "run_times": ["r²SCAN and HSE06 on the channel's crystal (4 atoms): 11 s on 16 vCPUs (Intel Xeon).", "melt, quench and vibrations of the glass with PET-MAD, 6 runs (120 atoms): 2,015 to 5,563 s each on 4 vCPUs (AMD EPYC).", "r²SCAN relaxation of the glass in the DFT code, 6 runs (120 atoms): 135 to 402 s each on 16 vCPUs (Intel Xeon).", "levels of the glass in the DFT code, once with HSE06 and twice with dielectric-dependent PBE0, 6 runs (120 atoms): 400 to 632 s each on 16 vCPUs (Intel Xeon).", "melt and quench of the insulator on the channel with PET-MAD, 10 runs (302 atoms): 809 to 1,799 s each on 16 vCPUs (AMD EPYC, Intel Xeon).", "r²SCAN relaxation of the stack in the DFT code, 10 runs (392 atoms): 377 to 898 s each on 16 vCPUs (Intel Xeon)."]}